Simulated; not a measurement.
{"formula": "CoB", "space_group": "Pnma", "property": "surface energy and work function", "of": {"face": "(0 0 1)", "termination": "CoB, with CoB at 0.98 Å beneath it as cut"}, "method": {"name": "r²SCAN on a slab", "program": "dft", "known_error": "In our r²SCAN tests, work functions were 0.2 eV too low on average and up to 0.7 (37 faces of 16 crystals), and five elements' mean surface energies within 21% of measurement; compounds' are untested."}, "notes": ["The slab has no spin, so any moment that Co would take up at the face is left out.", "The surface stress is rough: in our test on one face of a metal, it went from 0.8 to 1.9 N/m with the mesh and the thickness.", "The cut breaks 51.4 Co–B (2.07 to 2.09 Å) and 38.5 Co–Co (2.58 to 2.73 Å) bonds per nm², for the two new faces together.", "The slab is bare and stoichiometric. A learned potential (PET-OMat) chose its cut and starting positions, from which r²SCAN relaxed it. A reconstruction may have been missed, and no other thickness was tried."], "caution": "The crystal's structure or ground state is in some doubt; see the notes after the results.", "structure": {"cell": {"a": 5.114, "b": 3.044, "c": 3.881}, "sites": [["Co", "4c", 0.1772, 0.25, 0.1276], ["B", "4c", 0.0322, 0.25, 0.6251]], "relaxed_in": "r²SCAN", "starting_structure": "a measured one from the Crystallography Open Database", "slab": {"atoms": 24, "thickness_A": 11.6, "surface_cell": {"a": 3.04, "b": 5.11, "gamma": 90.0}}}, "values": {"surface_energy_J_per_m2": 3.37, "work_function_eV": 5.19, "tensile_surface_stress_averaged_over_directions_N_per_m": 2.1, "outer_atoms_move_out_from_slab_middle_A": {"Co": -0.15, "B": -0.11}}, "ground_state": {"method": "r²SCAN", "program": "dft", "energy_above_hull_meV_per_atom": 0, "magnetic_order": "none"}, "notes_on_the_results": {"notes": ["Another cut of this face gives 3.23 J/m².", "The remaining notes are on the crystal's structure and ground state.", "The ground state's bands, in r²SCAN, touch or overlap only slightly, and that functional can close a real gap."]}, "run_times": {"this_property": ["The learned potential PET-OMat, first guess at the structure, which DFT may not use (8 atoms): 11 s on 4 vCPUs (AMD EPYC).", "The learned potential PET-OMat, screening and relaxations of candidate slabs, 3 runs (at most 112 atoms): from 36 s (1 face) to 3.3 min (14 faces) on 16 vCPUs (AMD EPYC), summing to 4.9 min.", "r²SCAN relaxation in a fixed cell, 4 runs (cell with vacuum): from 40 s (24 atoms, 96 k-points, 4 steps) to 3.8 min (24 atoms, 96 k-points, 8 steps) on 16 vCPUs, summing to 9.7 min.", "r²SCAN single point, 7 runs: from 11 s (8 atoms, 3,332 k-points) to 45 s (24 atoms, 252 k-points, cell with vacuum) on 16 vCPUs, summing to 3.0 min.", "Together these used 4.7 vCPU-hours.", "These runs were for 4 cuts of its faces together."]}}